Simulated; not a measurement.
{"formula": "BaCaMgSbP", "space_group": "Cmc2_1", "property": "spontaneous polarisation and its reversal", "method": {"name": "r²SCAN+rVV10, with a search for a non-polar structure from which the Berry phase could be followed, at 0 K", "program": "The DFT code, with our own scripts for that search", "known_error": "In our tests on eight crystals a second program repeated the reference's energy within about 4 meV per atom, but those references all had sound paths to their crystals, and lay less than 200 meV per atom above them."}, "notes": ["The reference was relaxed with its symmetry held, and is given with its own axes, origin and order of sites.", "The search went on to far references, which take a large shear, or a shift of over 1.2 Å for some atom or 0.56 Å as a root mean square.", "Of two far references that were found, DFT was given only the one that a learned potential, PET-OMat, chose after relaxing each itself. No value here is the potential's.", "References were sought only in the crystal's primitive cell. An antipolar order that needs a larger cell wasn't tried, and could lie far lower, even below the crystal.", "The values leave out spin–orbit coupling.", "The remaining notes are on the crystal's structure and ground state.", "Without spin–orbit coupling, a narrow gap in r²SCAN+rVV10 of a compound of Sb, Te, Hg or Tl can be too wide as well as too narrow."], "caution": "Some of these results are doubtful; see the notes after them.", "structure": {"cell": {"a": 4.514, "b": 17.364, "c": 7.668}, "sites": [["Ba", "4a", 0, 0.2166, 0], ["Ca", "4a", 0, 0.0333, 0.3654], ["Mg", "4a", 0, 0.4073, 0.1951], ["Sb", "4a", 0, 0.4344, 0.5741], ["P", "4a", 0, 0.1574, 0.6087]], "relaxed_in": "r²SCAN+rVV10", "starting_structure": "a calculated one from the Open Quantum Materials Database"}, "values": {"spontaneous_polarisation_μC_per_cm2": null, "switching_barrier_upper_bound_meV_per_atom": null, "polar_well_depth_upper_bound_meV_per_atom": null, "ideal_switching_field_upper_bound_MV_per_cm": null, "reference_energy_above_the_crystal_meV_per_atom": 63.1, "reference_structure": {"space_group": "Cmcm", "cell": {"a": 4.695, "b": 17.74, "c": 6.942}, "sites": [["Ba", "4c", 0, 0.206, 0.25], ["Ca", "4a", 0, 0, 0], ["Mg", "4c", 0, 0.4039, 0.25], ["Sb", "4c", 0, 0.5663, 0.25], ["P", "4c", 0, 0.8453, 0.25]]}}, "ground_state": {"method": "r²SCAN+rVV10", "program": "dft", "energy_above_hull_meV_per_atom": 21, "magnetic_order": "none"}, "notes_on_the_results": {"notes": ["No polarisation or barrier is given. The reference is a non-polar structure halfway to the reversed crystal, but it has no gap, or one under 0.15 eV, in r²SCAN+rVV10 (whose gaps are usually too narrow). Each atom is taken straight to a nearby place of its kind in the reversed copy, so routes on which a group turns far, and most on which layers slide, aren't tried.", "With no path to it, a reference this high says little of how firmly the crystal is polar, and no depth is given for the polar well.", "A far one, in space group C2/c, lies 462 meV per atom above the crystal. It gives no polarisation, since it has no gap, or one under 0.15 eV, in r²SCAN+rVV10 (whose gaps are usually too narrow)."]}, "run_times": {"this_property": ["r²SCAN+rVV10 relaxation (10 atoms, 36 k-points, 7 steps): 33 s on 4 vCPUs (Intel Xeon).", "r²SCAN+rVV10 relaxation, 3 runs (10 atoms): from 19 s (160 k-points, 4 steps) to 25 s (128 k-points, 5 steps) on 16 vCPUs (Intel Xeon), summing to 67 s.", "r²SCAN+rVV10 single point, 2 runs (10 atoms): 18 s (288 k-points) and 20 s (360 k-points) on 16 vCPUs (Intel Xeon).", "The learned potential PET-OMat, screening of polarisation-switching paths (10 atoms, 2 paths): 11 s on 4 vCPUs (Intel Xeon).", "Together these used 31 vCPU-minutes."]}}